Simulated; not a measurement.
{"formula": "RbLaPd2H6", "space_group": "C2/c", "property": "spin–orbit splittings at the band edges", "method": {"name": "r²SCAN with spin–orbit coupling", "program": "dft", "known_error": "In our tests on 11 semiconductors with no atom heavier than tellurium, r²SCAN's split-off energies were typically 5% under the measured ones (in Carrier and Wei, arXiv:cond-mat/0403409), while its gaps are usually too narrow, and its spin splittings have had only one test against measurement (Sakano et al., arXiv:1205.3005)."}, "notes": ["The bands, and so the gap, were made self-consistent with spin–orbit coupling, with no atom moved.", "The crystal has an inversion, which with time reversal keeps every level twofold, so no band's spins are split.", "Coordinates of k are in the reciprocal axes of the conventional cell.", "The remaining notes are on the crystal's structure and ground state.", "The gap in r²SCAN is typically 20 to 30% too narrow, by our tests."], "values": {"r²SCAN_gap_without_the_coupling_eV": 1.11, "r²SCAN_gap_with_the_coupling_eV": 1.1, "valence_top_at": "near k = (0.42, 0, 0.33)", "conduction_bottom_at": "near k = (0.46, 0, 0.12)", "valence_spin_splitting_meV": 0, "valence_spin_splitting_coefficient_α_eV_Å": 0, "conduction_spin_splitting_meV": 0, "conduction_spin_splitting_coefficient_α_eV_Å": 0}, "structure": {"cell": {"a": 9.555, "b": 9.235, "c": 8.082, "beta": 115.02}, "sites": [["Rb", "4e", 0, 0.0773, 0.25], ["La", "4e", 0, 0.5519, 0.25], ["Pd", "8f", 0.1814, 0.3254, 0.0976], ["H", "8f", 0.0135, 0.3424, 0.4539], ["H", "8f", 0.1416, 0.2046, 0.9125], ["H", "8f", 0.2426, 0.4421, 0.2789]], "relaxed_in": "r²SCAN", "starting_structure": "a calculated one from the Alexandria database"}, "ground_state": {"method": "r²SCAN", "program": "dft", "energy_above_hull_meV_per_atom": 74, "magnetic_order": "none"}, "notes_on_the_results": {"notes": ["Without the coupling, neither edge is a threefold level that lies clear of the other bands, so no split-off energy is given."]}, "run_times": {"this_property": ["r²SCAN+SOC single point with band energies (20 atoms, 36 k-points, with a search for the band edges over many further k-points): 16 s on 16 vCPUs (Intel Xeon)."]}}